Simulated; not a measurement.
{"material": "WN on α-Ga₂O₃(0001)", "family": "contacts to zinc oxide and gallium oxide", "design": {"semiconductor": "alpha-Ga2O3", "face": "(0001)", "contact": "WN"}, "name": "WN on α-Ga₂O₃(0001)", "semiconductor": "alpha-Ga2O3", "semiconductor_face": "(0001)", "contact": "WN", "contact_structure": "WC type", "contact_space_group": "P-6m2", "spin": "none, so any magnetic order is left out", "terminating_element": null, "segregated_element": null, "method": "Periodic cells of alternating semiconductor and contact, each with two interfaces and its own orientation of the contact, which takes the strain. The learned potential PET-MAD chose each cell's endings and arrangement. Our DFT code then relaxed all but the semiconductor's middle in r²SCAN (PAW, 480 eV). A barrier joins r²SCAN's Fermi level to the bulk's HSE06 band edges through the electrostatic potential in that middle, with spin–orbit coupling in the valence edge. It and the interface energy are means of the cell's two interfaces. The interface energy is against the bulk semiconductor and the strained contact, whose strain energy is the learned potential's, at the chemical potentials given, which are in the middle of any range that is left free, and against the pure element for any added atoms. That with no reservoir has each cell at the potentials that favour it least, of those that the two crystals allow. A relaxation has settled once its forces are under 0.12 eV/Å and the next step promises under 0.03 eV, or once they are under 0.35 eV/Å and two steps have gained under 0.03 eV.", "check_against_measurements": {"summary": "This method failed its comparison with measurements on such contacts. Against published electron barriers of 28 contacts on ZnO and β-Ga₂O₃, it was 0.57 eV off (root mean square), and 0.28 eV too low on average. The difference between two contacts was 0.75 eV off, which is worse than the 0.25 eV of predicting none, as it makes barriers vary with the metal far more than measured ones do. Compounds and interface energies are unchecked. That comparison came before the search was made to favour stoichiometric faces, and a rerun of most of its cases was still worse than predicting none. The calculated gaps of ZnO and β-Ga₂O₃ are only 2.50 and 4.19 eV, against a measured 3.35 (as quoted in Allen's thesis, University of Canterbury, 2008) and 4.88 (as quoted by Mock et al., Physical Review B 96, 245205, 2017), so hole barriers are probably too low. So these values are this method's, and aren't known to be a real contact's.", "properties": {}}, "notes": ["every interface is clean and at 0 K; the search lets the outer 3 to 4 Å of each crystal mix, which for a reactive metal can take up most or all of the contact, as that may be only 11 Å thick", "the search is short and can miss the lowest arrangement, and the barriers have no image lowering or band bending", "the k-mesh is shifted to leave out the zone's centre, so states at a band's very edge aren't sampled; a negative barrier means that the Fermi level lies in the band, and its size is rough", "VASP supplied the band edges' small steps from the k-mesh to the true extrema, and the spin–orbit shift", "in choosing the cells, any more or less O than a stoichiometric face has was priced at whichever end of the semiconductor's range of chemical potentials favours it least"], "caution": "Some of these results are doubtful; see the notes after them.", "electron_barrier_eV": 1.24, "hole_barrier_eV": 3.38, "hse06_band_gap_eV": 4.62, "interface_energy_J_per_m2": -1.33, "interface_energy_with_no_reservoir_J_per_m2": -0.6, "values_are": "means over the cells", "cells_without_a_result": 0, "barrier_standard_error_eV": 0.65, "barrier_standard_error_is": "from the difference between a cell's two interfaces", "chemical_potentials_against_the_elements_eV": {"Ga": -2.59, "O": -1.72, "W": -0.16, "N": -0.16}, "cells": [{"contact_face": "(0001)", "contact_strains_percent": [1.0, 1.0], "area_angstrom2": 43.0, "formula": "Ga38N30O59W27", "electron_barrier_eV": 1.24, "hole_barrier_eV": 3.38, "interface_energy_J_per_m2": -1.33, "rough_electron_barriers_at_the_semiconductors_upper_and_lower_faces_from_the_field_in_its_middle_eV": [1.89, 0.6], "depth_of_the_deepest_atom_whose_bonding_differs_from_the_bulks_angstrom": 3.7, "k_mesh": [6, 4, 1], "largest_force_eV_per_angstrom": 0.126, "relaxation_settled": true, "thickest_mixed_layer_angstrom": 0.0, "contact_atoms": 57, "contact_atoms_over_3.6_angstrom_from_the_semiconductors": 36, "structure_from_the_learned_potential": {"lattice_angstrom": [[4.984, 0.0, 0.0], [0.0, 8.633, 0.0], [-0.659, -3.909, 36.573]], "species": ["N", "N", "N", "N", "N", "N", "W", "W", "W", "W", "W", "W", "N", "N", "N", "N", "N", "N", "W", "Ga", "Ga", "O", "O", "O", "O", "O", "O", "Ga", "Ga", "Ga", "Ga", "O", "O", "O", "O", "O", "O", "Ga", "Ga", "Ga", "Ga", "O", "O", "O", "O", "O", "O", "Ga", "Ga", "Ga", "Ga", "O", "O", "O", "O", "O", "O", "Ga", "Ga", "Ga", "Ga", "O", "O", "O", "O", "O", "O", "Ga", "Ga", "Ga", "Ga", "O", "O", "O", "O", "O", "O", "Ga", "Ga", "Ga", "Ga", "O", "O", "O", "O", "O", "O", "Ga", "Ga", "Ga", "Ga", "O", "O", "O", "O", "O", "O", "Ga", "Ga", "Ga", "Ga", "O", "O", "O", "O", "O", "O", "Ga", "Ga", "Ga", "O", "O", "O", "O", "O", "Ga", "W", "W", "N", "N", "N", "N", "N", "N", "W", "W", "W", "W", "W", "W", "N", "N", "N", "N", "N", "N", "W", "W", "W", "W", "W", "W", "N", "N", "N", "N", "N", "N", "W", "W", "W", "W", "W", "W"], "cartesian_positions_angstrom": [[4.133, 7.31, -16.605], [4.188, 1.557, -16.592], [4.166, 4.44, -16.598], [1.662, 0.118, -16.534], [1.658, 5.879, -16.545], [1.67, 3.014, -16.558], [3.357, 0.112, -15.146], [3.358, 3.018, -15.155], [3.357, 5.855, -15.123], [0.913, 1.591, -15.057], [0.872, 7.322, -14.972], [0.82, 4.431, -15.046], [4.201, 1.559, -13.953], [4.112, 4.409, -13.913], [1.765, 3.082, -13.852], [4.175, 7.324, -13.826], [1.708, 0.191, -13.8], [1.674, 5.789, -13.802], [2.475, 7.289, -12.711], [2.424, 4.089, -12.126], [4.407, 1.337, -12.143], [3.325, 5.81, -11.532], [3.266, 0.014, -11.429], [1.2, 7.172, -11.275], [3.42, 2.741, -11.255], [0.83, 4.278, -11.188], [0.821, 1.628, -11.104], [4.984, 5.794, -10.512], [2.427, 1.411, -10.22], [0.051, 2.968, -9.884], [2.439, 7.154, -9.687], [4.234, 7.104, -9.164], [4.193, 4.481, -9.056], [4.003, 1.466, -8.99], [1.736, 0.094, -8.955], [1.5, 5.736, -8.965], [1.723, 2.751, -8.911], [4.954, 0.024, -8.156], [2.509, 4.309, -8.134], [0.012, 5.731, -7.576], [2.493, 1.467, -7.472], [3.257, 5.651, -6.784], [0.74, 7.321, -6.786], [3.464, 8.62, -6.764], [0.984, 4.314, -6.736], [0.746, 1.306, -6.729], [3.27, 3.029, -6.722], [0.012, 2.883, -5.884], [2.479, 7.189, -5.905], [4.98, -0.005, -5.302], [2.495, 4.319, -5.295], [1.738, 8.503, -4.51], [4.22, 1.565, -4.502], [1.516, 2.875, -4.498], [4.23, 4.195, -4.496], [1.733, 5.888, -4.512], [4.006, 7.188, -4.508], [2.492, 1.439, -3.657], [0.0, 5.755, -3.657], [0.0, 2.878, -3.064], [2.492, 7.194, -3.064], [0.757, 4.445, -2.24], [3.249, 2.75, -2.24], [0.979, 1.439, -2.24], [3.249, 0.128, -2.24], [0.757, 7.066, -2.24], [3.471, 5.755, -2.24], [2.492, 4.316, -1.417], [0.0, 0.0, -1.417], [2.492, 1.439, -0.823], [0.0, 5.755, -0.823], [4.228, 1.311, 0.0], [1.736, 3.006, 0.0], [4.005, 4.316, 0.0], [1.736, 5.627, 0.0], [4.228, 7.322, 0.0], [1.513, 8.633, 0.0], [0.0, 2.878, 0.823], [2.492, 7.194, 0.823], [2.492, 4.316, 1.417], [4.984, 8.633, 1.417], [3.249, 5.884, 2.24], [0.757, 4.188, 2.24], [3.471, 2.878, 2.24], [0.757, 1.567, 2.24], [3.249, 8.505, 2.24], [0.979, 7.194, 2.24], [0.0, 5.755, 3.064], [2.492, 1.439, 3.064], [0.0, 2.878, 3.657], [2.492, 7.194, 3.657], [1.735, 2.777, 4.479], [4.252, 4.447, 4.519], [1.522, 5.731, 4.48], [4.214, 7.075, 4.541], [1.723, 0.133, 4.475], [4.029, 1.463, 4.554], [2.508, 4.32, 5.231], [4.995, 8.622, 5.519], [0.019, 5.776, 5.895], [2.483, 1.437, 5.831], [0.8, 7.271, 6.69], [0.851, 1.313, 6.72], [3.236, 5.694, 6.76], [3.193, 3.099, 6.748], [0.906, 4.313, 6.831], [3.403, 0.138, 6.829], [4.93, 2.737, 7.279], [2.501, 7.295, 7.419], [2.487, 4.478, 8.052], [1.619, 6.157, 8.989], [4.348, 2.101, 9.043], [4.113, 4.731, 9.134], [4.009, 7.461, 9.09], [1.663, 3.326, 9.25], [3.97, 0.496, 9.754], [0.148, 6.137, 10.118], [0.176, 3.526, 10.278], [0.961, 7.66, 11.571], [1.042, 4.865, 11.646], [3.492, 0.545, 11.578], [3.587, 6.248, 11.64], [0.969, 2.029, 11.663], [3.573, 3.4, 11.677], [2.666, 7.711, 12.799], [0.184, 0.521, 12.826], [2.669, 1.972, 12.842], [2.73, 4.851, 12.88], [0.195, 6.306, 12.943], [0.196, 3.406, 12.995], [1.023, 4.857, 14.378], [3.506, 3.402, 14.358], [1.024, 7.741, 14.302], [3.507, 6.304, 14.328], [1.016, 1.956, 14.349], [3.51, 0.522, 14.263], [0.181, 6.301, 15.773], [2.679, 4.858, 15.751], [0.173, 0.53, 15.737], [2.684, 7.741, 15.715], [0.178, 3.414, 15.816], [2.682, 1.957, 15.735], [1.006, 4.85, 17.2], [3.491, 3.408, 17.182], [1.013, 7.73, 17.162], [3.501, 6.29, 17.169], [1.008, 1.969, 17.181], [3.503, 0.531, 17.159], [0.189, 6.289, 18.615], [2.654, 4.849, 18.595], [0.189, 0.54, 18.598], [2.661, 7.719, 18.572], [0.172, 3.408, 18.659], [2.642, 1.973, 18.587]]}, "structure_relaxed_in_r2scan": {"lattice_angstrom": [[4.984, 0.0, 0.0], [0.0, 8.633, 0.0], [-0.577, -3.911, 36.534]], "species": ["N", "N", "N", "N", "N", "N", "W", "W", "W", "W", "W", "W", "N", "N", "N", "N", "N", "N", "W", "Ga", "Ga", "O", "O", "O", "O", "O", "O", "Ga", "Ga", "Ga", "Ga", "O", "O", "O", "O", "O", "O", "Ga", "Ga", "Ga", "Ga", "O", "O", "O", "O", "O", "O", "Ga", "Ga", "Ga", "Ga", "O", "O", "O", "O", "O", "O", "Ga", "Ga", "Ga", "Ga", "O", "O", "O", "O", "O", "O", "Ga", "Ga", "Ga", "Ga", "O", "O", "O", "O", "O", "O", "Ga", "Ga", "Ga", "Ga", "O", "O", "O", "O", "O", "O", "Ga", "Ga", "Ga", "Ga", "O", "O", "O", "O", "O", "O", "Ga", "Ga", "Ga", "Ga", "O", "O", "O", "O", "O", "O", "Ga", "Ga", "Ga", "O", "O", "O", "O", "O", "Ga", "W", "W", "N", "N", "N", "N", "N", "N", "W", "W", "W", "W", "W", "W", "N", "N", "N", "N", "N", "N", "W", "W", "W", "W", "W", "W", "N", "N", "N", "N", "N", "N", "W", "W", "W", "W", "W", "W"], "cartesian_positions_angstrom": [[4.023, 7.259, -16.607], [4.155, 1.501, -16.476], [4.111, 4.382, -16.467], [1.576, 0.036, -16.463], [1.576, 5.855, -16.378], [1.615, 2.947, -16.442], [3.315, 0.061, -15.107], [3.3, 2.943, -15.091], [3.298, 5.796, -15.05], [0.846, 1.522, -15.032], [0.87, 7.255, -14.833], [0.756, 4.359, -15.008], [4.157, 1.496, -13.898], [4.057, 4.342, -13.837], [1.681, 2.98, -13.824], [4.135, 7.275, -13.754], [1.678, 0.186, -13.763], [1.671, 5.655, -13.676], [2.432, 7.27, -12.705], [2.394, 4.108, -12.149], [4.358, 1.319, -12.088], [3.289, 5.825, -11.416], [3.229, 0.009, -11.361], [1.142, 7.166, -11.238], [3.382, 2.746, -11.243], [0.819, 4.266, -11.152], [0.778, 1.612, -11.058], [4.979, 5.796, -10.506], [2.394, 1.412, -10.207], [0.032, 2.974, -9.875], [2.454, 7.142, -9.733], [4.228, 7.09, -9.092], [4.188, 4.471, -9.014], [3.984, 1.467, -8.952], [1.74, 0.081, -8.933], [1.51, 5.746, -8.93], [1.707, 2.749, -8.886], [4.958, 0.019, -8.163], [2.496, 4.31, -8.129], [0.005, 5.741, -7.579], [2.498, 1.461, -7.475], [3.257, 5.64, -6.748], [0.736, 7.32, -6.75], [3.465, 8.62, -6.737], [0.979, 4.323, -6.713], [0.751, 1.305, -6.714], [3.26, 3.026, -6.696], [0.012, 2.883, -5.886], [2.477, 7.186, -5.905], [4.98, -0.007, -5.31], [2.498, 4.321, -5.296], [1.736, 8.502, -4.495], [4.225, 1.562, -4.487], [1.515, 2.879, -4.483], [4.231, 4.192, -4.48], [1.733, 5.887, -4.495], [4.004, 7.193, -4.488], [2.492, 1.439, -3.657], [0.0, 5.755, -3.657], [0.0, 2.878, -3.064], [2.492, 7.194, -3.064], [0.757, 4.445, -2.24], [3.249, 2.75, -2.24], [0.979, 1.439, -2.24], [3.249, 0.128, -2.24], [0.757, 7.066, -2.24], [3.471, 5.755, -2.24], [2.492, 4.316, -1.417], [0.0, 0.0, -1.417], [2.492, 1.439, -0.823], [0.0, 5.755, -0.823], [4.228, 1.311, 0.0], [1.736, 3.006, 0.0], [4.005, 4.316, 0.0], [1.736, 5.627, 0.0], [4.228, 7.322, 0.0], [1.513, 8.633, 0.0], [0.0, 2.878, 0.823], [2.492, 7.194, 0.823], [2.492, 4.316, 1.417], [4.984, 8.633, 1.417], [3.249, 5.884, 2.24], [0.757, 4.188, 2.24], [3.471, 2.878, 2.24], [0.757, 1.567, 2.24], [3.249, 8.505, 2.24], [0.979, 7.194, 2.24], [0.0, 5.755, 3.064], [2.492, 1.439, 3.064], [0.0, 2.878, 3.657], [2.492, 7.194, 3.657], [1.747, 2.769, 4.445], [4.23, 4.451, 4.47], [1.522, 5.726, 4.44], [4.217, 7.079, 4.508], [1.725, 0.136, 4.451], [4.027, 1.446, 4.521], [2.496, 4.313, 5.24], [5.002, 8.625, 5.513], [0.008, 5.769, 5.866], [2.508, 1.443, 5.843], [0.797, 7.263, 6.646], [0.855, 1.316, 6.686], [3.231, 5.681, 6.702], [3.247, 3.077, 6.73], [0.938, 4.311, 6.722], [3.392, 0.101, 6.821], [4.994, 2.749, 7.338], [2.481, 7.257, 7.417], [2.485, 4.471, 8.031], [1.656, 6.11, 8.924], [4.316, 2.06, 9.057], [4.113, 4.684, 9.049], [4.054, 7.409, 9.09], [1.572, 3.232, 9.051], [3.973, 0.444, 9.706], [0.172, 6.049, 10.116], [0.175, 3.525, 10.251], [0.983, 7.591, 11.569], [1.066, 4.804, 11.649], [3.522, 0.496, 11.54], [3.62, 6.181, 11.639], [0.988, 2.019, 11.638], [3.604, 3.392, 11.667], [2.701, 7.658, 12.767], [0.217, 0.486, 12.786], [2.69, 1.945, 12.8], [2.745, 4.806, 12.89], [0.216, 6.25, 12.959], [0.213, 3.367, 13.008], [1.041, 4.804, 14.388], [3.516, 3.355, 14.302], [1.061, 7.703, 14.259], [3.527, 6.274, 14.288], [1.056, 1.9, 14.304], [3.532, 0.484, 14.112], [0.18, 6.25, 15.788], [2.703, 4.816, 15.758], [0.105, 0.445, 15.7], [2.781, 7.788, 15.689], [0.166, 3.35, 15.849], [2.799, 1.857, 15.705], [1.037, 4.8, 17.177], [3.457, 3.35, 17.137], [1.026, 7.695, 17.216], [3.487, 6.273, 17.148], [0.993, 1.912, 17.283], [3.528, 0.483, 17.242], [0.137, 6.249, 18.584], [2.695, 4.823, 18.605], [0.175, 0.496, 18.616], [2.705, 7.643, 18.611], [0.126, 3.298, 18.674], [2.613, 1.947, 18.626]]}}], "notes_on_the_results": {"notes": ["a negative interface energy may mean that the two crystals gain by reacting, or may come from where a free chemical potential was put in its range. The barrier is that of the arrangements found, and another search could give a different one", "the search could add or remove atoms at the chemical potentials given, as if from a reservoir, and the interface energy includes what that gained; had the two crystals been their only source, with pure elements left over, the same cells would give −0.60 J/m², or less if those elements reacted in turn"]}, "run_times": ["structure search with the learned potential PET-MAD, 2 runs (140 to 154 atoms): 587 to 619 s each on 16 vCPUs (AMD EPYC).", "r²SCAN relaxation in our DFT code (154 atoms): 1,569 s on 16 vCPUs (Intel Xeon).", "r²SCAN single point in our DFT code (154 atoms): 561 s on 16 vCPUs (Intel Xeon)."]}